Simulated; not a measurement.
{"material": "amorphous Ga₄₀In₃₂Zn₂₈ oxide", "family": "amorphous oxide semiconductors", "design": {"base": "Zn", "second": "In", "second_percent": 32, "third": "Ga", "third_percent": 40, "fourth": null, "fourth_percent": 0}, "nominal_atomic_percent": {"Ga": 16.95, "In": 13.56, "O": 57.63, "Zn": 11.86}, "method": "One cell of this glass, which learned potentials quenched from the melt and DFT then relaxed. One cell's values scatter about the glass's. Springs kept the hot anions from pairing. So fast a quench leaves more disorder than a real glass has, and the composition may really crystallise or unmix. VASP then calculated the cells in r²SCAN+rVV10 at one k-point, without spin. A cell counts as relaxed if no force is over 0.15 eV/Å. A learned potential proposes how the ions follow a strain or a field, and directions in which it slides are pinned. That can leave one cell's modulus a fifth too high. The moduli are Voigt's averages, an upper bound. Neighbours are counted within 1.32 times the cation's usual distance to its three nearest anions, and their means are over the cations. The mean bond length averages each kind of bond's median. The formation energy is from the elements' crystals and molecules, whose runs had their own cutoff and k-meshes, with no correction. The electrons' responses are plain r²SCAN's. ε∞ is from our DFT code, by perturbation theory on a 3×3×3 mesh, with the cells as VASP had relaxed them. The ions' part of κ is VASP's, with Born charges from a finite field at one k-point. The spectrum is VASP's, of independent electrons on a 3×3×3 mesh, with the empty bands raised by HSE06's shift. Tauc's line is fitted where α is 30,000 to 200,000 per cm, and no gap is given where it ends well below the cells' lowest transitions. The index is at 633 nm, from our DFT code's ε∞, with that spectrum's dispersion.", "check_against_measurements": {"summary": "Against measurements on dense films and bulk glasses of oxides and oxynitrides, this method's mean error, and its root-mean-square error in a change, were: density 1% low and 5% (45 cases); Young's modulus 18% low and 21% (29 cases); index 1% high and 3% (34 cases); dielectric constant κ 3% low and 37% (76 cases); Tauc gap 13% low and 23% (31 cases, and 1 with no value). Over amorphous materials of all sorts, they were 1% high and 2% for 50 bond lengths, and 1% high and 13% for 53 coordination numbers. No formation energy or thermal conductivity was compared. Those cases had ε∞ from VASP's finite field at one k-point, so the index and κ with our DFT code's ε∞ haven't been compared with measurements.", "properties": {"density": {"bar": "met", "least_change_taken_as_resolved": "12%"}, "Young's modulus": {"bar": "missed, with an error in a change of 21% (23% among films), against a bar of 11% and 64% for predicting no change", "least_change_taken_as_resolved": "26%"}, "refractive index": {"bar": "missed, with an error in a change of 4.1% among films, against a bar of 3.5% and 19% for predicting no change", "least_change_taken_as_resolved": "7%"}, "dielectric constant κ": {"bar": "missed, with an error in a change of 37% (45% among films), against a bar of 15% and 90% for predicting no change", "least_change_taken_as_resolved": "57%"}, "mean bond length": {"bar": "missed, with an error in a change of 2.7% among films, against a bar of 2% and 22% for predicting no change", "least_change_taken_as_resolved": "4%"}, "mean coordination number": {"bar": "missed, with an error in a change of 13% (15% among films), against a bar of 10% and 69% for predicting no change", "least_change_taken_as_resolved": "17%"}}}, "atoms_in_the_cell": {"Ga": 17, "In": 13, "O": 57, "Zn": 12}, "density_g_per_cm3": 5.949, "youngs_modulus_gpa": 113.932, "mean_coordination": 4.714, "mean_bond_length_angstrom": 2.011, "formation_energy_ev_per_atom": -1.828, "static_dielectric_constant": 13.799, "refractive_index": 2.063, "bulk_modulus_gpa": 114.281, "shear_modulus_gpa": 42.708, "electronic_dielectric_constant": 4.064, "hse06_gap_between_levels_at_gamma_ev": 2.729, "failures": [], "structure_from_the_learned_potential": {"cubic_cell_side_angstrom": 10.715, "positions_angstrom": {"Ga": [[5.556, 9.893, 2.612], [5.154, 3.28, 6.173], [1.459, 8.643, 7.297], [0.946, 0.427, 0.868], [8.513, 5.131, 9.921], [9.298, 2.653, 1.064], [0.978, 9.891, 3.89], [5.858, 6.648, 3.384], [8.557, 7.255, 1.64], [4.237, 9.68, 8.442], [9.541, 8.951, 5.99], [10.362, 6.513, 8.07], [5.531, 5.289, 8.731], [0.441, 3.368, 9.497], [9.573, 9.198, 10.058], [3.042, 7.703, 2.407], [7.936, 1.361, 5.575]], "In": [[8.595, 4.626, 3.389], [3.744, 9.494, 5.372], [6.501, 2.215, 2.978], [7.669, 5.703, 6.335], [2.062, 1.449, 6.729], [4.37, 6.513, 6.323], [5.336, 7.574, 0.164], [2.53, 5.819, 9.357], [0.48, 5.664, 1.634], [7.042, 0.37, 10.355], [3.425, 4.455, 3.473], [7.272, 8.625, 8.042], [8.917, 10.397, 2.701]], "O": [[6.614, 2.231, 9.525], [8.933, 2.215, 6.92], [6.678, 8.893, 10.026], [3.996, 2.819, 10.571], [6.342, 2.296, 5.155], [9.447, 6.126, 0.398], [7.737, 3.525, 1.817], [6.109, 6.726, 7.64], [3.848, 5.19, 7.909], [5.903, 0.666, 1.529], [4.328, 4.667, 5.294], [10.28, 3.706, 2.339], [1.041, 2.846, 5.547], [9.228, 7.874, 8.826], [6.921, 5.489, 4.347], [1.455, 4.582, 10.712], [6.76, 6.884, 1.77], [1.234, 7.436, 8.78], [2.687, 10.189, 7.505], [10.033, 9.227, 4.244], [8.71, 0.919, 0.945], [1.434, 5.362, 3.564], [4.413, 5.753, 10.421], [4.662, 0.061, 3.958], [0.632, 4.809, 8.188], [4.494, 8.7, 1.722], [8.038, 10.323, 6.126], [6.384, 4.104, 7.345], [2.318, 8.651, 3.75], [0.27, 0.252, 2.566], [6.73, 5.038, 10.119], [5.404, 9.416, 7.022], [0.6, 2.146, 0.345], [4.146, 6.259, 2.753], [4.022, 2.171, 7.104], [5.05, 3.572, 2.441], [8.055, 7.816, 6.175], [8.372, 1.455, 3.783], [9.608, 6.484, 2.995], [9.309, 3.428, 10.005], [7.156, 9.346, 3.296], [8.813, 5.362, 8.09], [0.68, 1.986, 8.254], [2.84, 7.856, 6.335], [3.716, 8.302, 9.564], [1.832, 7.254, 1.099], [2.13, 0.266, 4.902], [8.616, 10.464, 9.034], [0.066, 9.885, 7.018], [2.702, 0.26, 1.415], [2.41, 2.746, 2.799], [0.586, 9.874, 10.3], [9.086, 8.902, 1.11], [4.861, 0.264, 9.545], [5.267, 7.797, 4.766], [9.45, 4.835, 5.346], [0.049, 7.33, 6.364]], "Zn": [[10.442, 3.668, 6.664], [5.414, 4.118, 0.634], [6.773, 9.064, 5.215], [2.368, 3.022, 0.863], [3.073, 0.982, 3.249], [4.186, 0.935, 0.503], [0.73, 3.154, 3.753], [0.148, 6.254, 4.745], [4.77, 2.135, 8.868], [1.97, 8.556, 10.362], [7.779, 2.918, 8.27], [9.932, 0.709, 7.967]]}}, "structure_relaxed_by_dft": {"cubic_cell_side_angstrom": 10.689, "positions_angstrom": {"Ga": [[5.554, 9.854, 2.59], [5.132, 3.268, 6.16], [1.456, 8.631, 7.288], [0.936, 0.439, 0.866], [8.501, 5.156, 9.898], [9.256, 2.655, 1.045], [0.984, 9.876, 3.879], [5.834, 6.614, 3.374], [8.545, 7.252, 1.664], [4.232, 9.649, 8.423], [9.514, 8.925, 5.959], [10.344, 6.493, 8.038], [5.503, 5.272, 8.718], [0.447, 3.366, 9.468], [9.547, 9.165, 10.03], [3.033, 7.672, 2.389], [7.92, 1.369, 5.571]], "In": [[8.564, 4.599, 3.39], [3.749, 9.471, 5.345], [6.467, 2.195, 2.977], [7.641, 5.685, 6.322], [2.048, 1.432, 6.718], [4.347, 6.492, 6.312], [5.347, 7.526, 0.161], [2.529, 5.828, 9.355], [0.485, 5.649, 1.636], [7.023, 0.37, 10.326], [3.388, 4.435, 3.464], [7.254, 8.611, 8.017], [8.901, 10.389, 2.701]], "O": [[6.603, 2.251, 9.532], [8.912, 2.218, 6.917], [6.676, 8.862, 10.012], [3.989, 2.809, 10.536], [6.317, 2.279, 5.145], [9.445, 6.133, 0.41], [7.684, 3.521, 1.806], [6.081, 6.721, 7.634], [3.814, 5.173, 7.889], [5.899, 0.662, 1.519], [4.298, 4.652, 5.279], [10.238, 3.692, 2.331], [1.03, 2.814, 5.527], [9.189, 7.832, 8.804], [6.891, 5.456, 4.345], [1.451, 4.583, 0.001], [6.75, 6.855, 1.769], [1.226, 7.428, 8.769], [2.672, 10.173, 7.523], [10.009, 9.195, 4.21], [8.695, 0.911, 0.931], [1.442, 5.373, 3.541], [4.393, 5.718, 10.411], [4.672, 0.07, 3.938], [0.642, 4.801, 8.158], [4.489, 8.667, 1.701], [8.023, 10.294, 6.104], [6.361, 4.094, 7.338], [2.327, 8.638, 3.736], [0.275, 0.311, 2.582], [6.719, 5.057, 10.11], [5.402, 9.41, 6.99], [0.6, 2.158, 0.338], [4.133, 6.223, 2.73], [4.0, 2.154, 7.089], [5.004, 3.529, 2.442], [8.026, 7.783, 6.15], [8.364, 1.475, 3.774], [9.584, 6.464, 3.012], [9.279, 3.437, 9.967], [7.158, 9.309, 3.28], [8.791, 5.329, 8.058], [0.684, 1.978, 8.236], [2.838, 7.849, 6.32], [3.72, 8.253, 9.533], [1.817, 7.242, 1.078], [2.144, 0.266, 4.898], [8.581, 10.429, 8.999], [0.067, 9.876, 6.984], [2.695, 0.224, 1.403], [2.381, 2.725, 2.789], [0.581, 9.865, 10.26], [9.084, 8.896, 1.123], [4.873, 0.26, 9.522], [5.236, 7.779, 4.744], [9.418, 4.82, 5.335], [0.052, 7.315, 6.34]], "Zn": [[10.419, 3.669, 6.643], [5.437, 4.086, 0.644], [6.748, 9.038, 5.196], [2.373, 3.025, 0.855], [3.079, 0.978, 3.227], [4.174, 0.932, 0.502], [0.682, 3.046, 3.729], [0.143, 6.244, 4.719], [4.772, 2.132, 8.839], [1.981, 8.566, 10.339], [7.787, 2.949, 8.287], [9.903, 0.709, 7.956]]}}, "run_times": ["melt and quench on the learned potential PET-MAD-S 1.6, 6 runs (97 to 99 atoms): 9,890 to 11,165 s each on 4 vCPUs (AMD EPYC).", "r²SCAN response to a field in our DFT code, 4 runs (97 to 99 atoms): 27 to 32 s each on one H100."]}